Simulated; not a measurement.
{"formula": "ScNi3Cu2", "space_group": "P6/mmm", "property": "electric field gradients and quadrupole couplings", "method": {"name": "r²SCAN", "program": "our DFT code", "known_error": "In our tests on 74 crystals, 83 quadrupole couplings of various elements lay typically 10% from the measured ones, and within 25% four times in five, though small ones can be far off."}, "notes": ["The gradients are for atoms at rest. Vzz is the tensor's principal value of largest size. A coupling is the size of eQVzz/h, for the isotope's tabulated quadrupole moment Q (Stone, IAEA, INDC(NDS)-0833, 2021).", "The gradient at Ni is less sure than the known error says. In our repeats of gradients over 0.3 × 10²¹ V/m² that passed our other checks, our DFT code's and VASP's sizes differed by over a quarter at 17 of 48 sites of Ni and 12 of 44 of Ir, against 4% of all others."], "caution": "Some of these results are doubtful; see the notes after them.", "values": {"sites": {"Sc": {"Vzz_1e21_V_per_m2": 2.82, "asymmetry": 0.0, "isotope": "45Sc", "quadrupole_coupling_size_MHz": 15.0, "highest_NQR_line_MHz": 3.22}, "Ni": {"Vzz_1e21_V_per_m2": 3.69, "asymmetry": 0.33, "isotope": "61Ni", "quadrupole_coupling_size_MHz": 14.5, "highest_NQR_line_MHz": 7.37}, "Cu": {"Vzz_1e21_V_per_m2": -4.92, "asymmetry": 0.0, "Vzz_axis": "along c", "isotope": "63Cu", "quadrupole_coupling_size_MHz": 26.2, "highest_NQR_line_MHz": 13.1}}}, "structure": {"cell": {"a": 4.759, "c": 3.939}, "sites": [["Sc", "1a", 0, 0, 0], ["Ni", "3g", 0.5, 0, 0.5], ["Cu", "2c", "1/3", "2/3", 0]], "relaxed_in": "r²SCAN", "starting_structure": "a calculated one from the Alexandria database"}, "ground_state": {"method": "r²SCAN", "program": "our DFT code", "energy_above_hull_meV_per_atom": 77, "magnetic_order": "none"}, "notes_on_the_results": {"notes": ["By Löwdin's projections, Cu's d orbitals hold 9.71 electrons, and dxy + dx²−y² − (dxz + dyz)/2 − dz² is +0.02, with z along the axis of Vzz. These counts move charge from anions to cations, so they compare only between sites with like neighbours, and to about 0.03 electron. A positive imbalance makes Vzz more positive, but uneven p orbitals, which aren't counted, often outweigh it.", "At Sc and Ni, a coarser mesh of k-points may change the gradient by up to a quarter, or by 0.04 × 10²¹ V/m² where it is small."]}, "run_times": {"this_property": ["Our DFT code, r²SCAN single point with electric field gradients, 2 runs (6 atoms): 50 s (3,136 k-points) and 77 s (6,069 k-points) on 4 vCPUs (Intel Xeon).", "Our DFT code, r²SCAN single point (6 atoms, 1,573 k-points): 24 s on 4 vCPUs (Intel Xeon).", "Together these used 10 vCPU-minutes."]}}